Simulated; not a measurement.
{"formula": "Zn4P6ON12", "space_group": "I-43m", "property": "self-trapping of a carrier as a small polaron", "of": {"carrier": "electron"}, "method": {"name": "r²SCAN supercell at one k-point, searched from several distortions in PBEsol, with the carrier's self-interaction avoided by taking its energy from an orbital of the distorted, neutral cell and its forces from a run with a twentieth of it, and corrected for the cell's size", "program": "VASP 6.6.1, with our DFT code for the permittivities, and pydefect 0.10.1 for the correction", "known_error": "In 34 cases in oxides and halides, of which only three were free holes, it agreed with measurement on whether a carrier traps itself."}, "notes": ["The supercell has 92 atoms, and its images lie 11.3 Å apart. In that cell, at one mean-value k-point, away from Γ, VASP relaxed two starting distortions with PBEsol, and then with r²SCAN the two lowest that stayed localised. In r²SCAN, at that k-point, the undistorted cell's lowest empty orbital is 57% on Zn, 25% on N and 13% on O, counting only what lies within spheres about the atoms, which would miss much of it if it is s-like. The electron's level is the energy of the lowest empty orbital of the distorted, neutral cell.", "The remaining notes are on the crystal's structure and ground state.", "The gap in r²SCAN is typically 20 to 30% too narrow, by our tests."], "caution": "Some of these results are doubtful; see the notes after them.", "values": {"trapping_energy_eV": null}, "structure": {"cell": {"a": 8.023}, "sites": [["Zn", "8c", 0.1483, 0.1483, 0.1483], ["P", "12d", 0.25, 0.5, 0], ["O", "2a", 0, 0, 0], ["N", "24g", 0.1374, 0.1374, 0.4015]], "relaxed_in": "r²SCAN", "starting_structure": "a calculated one from the Materials Project"}, "ground_state": {"method": "r²SCAN", "program": "our DFT code", "energy_above_hull_meV_per_atom": 0, "magnetic_order": "none"}, "notes_on_the_results": {"notes": ["The numbers below aren't settled, and the electron may not be trapped at all, since it is spread over many atoms, and bound only by the correction for the cell's size.", "The electron traps itself, and gains 0.19 eV over a free one at the conduction-band bottom. Its level lies 0.65 eV below that edge, and the distortion costs 0.46 eV of that. But little of this electron lies on any one atom. Beside defects, such electrons came out up to 1 eV deeper than in HSE06, so it may really be free.", "15% of its orbital is on one Zn, with 37% in all on three more Zn and 13% on one O nearby. The first Zn's 3 bonds to N, of 2.04 Å, lengthen by 0.05 Å, and its bond to O, of 2.07 Å, shortens by 0.04 Å.", "These energies already include pydefect's correction for the cell's small size, mostly for the ions' polarisation beyond it. It lowers the electron's energy by 0.23 eV and deepens its level by 0.47 eV, but those parts depend on the supercell, and only the totals belong to the crystal. The correction uses a high-frequency permittivity of 4.1, and a static permittivity of 8.6.", "The other starting structure left the electron on and around one Zn (one with 3 N and 1 O neighbours) but with another distortion, 0.01 eV higher (too little to tell which is truly lower).", "Hopping barrier: not settled, since at a hop's midpoint the carrier spreads too far for this cell to show whether it is still bound."]}, "run_times": {"this_property": ["Our DFT code, r²SCAN single point (23 atoms, 32 k-points): 6 s on 4 vCPUs (Intel Xeon 6975P-C).", "Our DFT code, r²SCAN DFPT Γ-point phonons, permittivity and Born charges with their ground state (23 atoms, 32 k-points, further k-points of its own for the field's response): 49 s on 16 vCPUs (AMD EPYC).", "pydefect, finite-size charge corrections, 7 runs: 2 to 3 s each on 4 vCPUs, summing to 15 s."]}}